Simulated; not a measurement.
{"formula": "Y2In3Si2", "space_group": "C2/m", "property": "plasma frequency and Fermi velocity", "method": {"name": "r²SCAN", "program": "The DFT code and BoltzTraP2 26.3.1", "known_error": "In our tests on 28 metals, its plasma frequencies missed the measured ones by 13% in the median and were mostly too high, most of all in the magnets Fe and FeSn, at 1.7 and 2.6 times the measured."}, "notes": ["BoltzTraP2 interpolated the bands from 3033 irreducible k-points. The sums over the Fermi surface are at 300 K, without spin–orbit coupling. The plasma frequency is Drude's, unscreened. All electrons are taken to have one mean free path λ, which isn't calculated. Correlations that make electrons heavier are left out."], "structure": {"cell": {"a": 10.644, "b": 4.254, "c": 7.012, "beta": 100.33}, "sites": [["Y", "4i", 0.3789, 0, 0.67], ["In", "2a", 0, 0, 0], ["In", "4i", 0.3055, 0, 0.1499], ["Si", "4i", 0.092, 0, 0.6177]], "relaxed_in": "r²SCAN", "starting_structure": "a calculated one from the Alexandria database"}, "values": {"plasma_frequency_eV": 4.26, "rms_fermi_velocity_1e5_m_per_s": 7.62, "resistivity_times_mean_free_path_1e-16_ohm_m2": 21.5, "lowest_plasma_frequency_eV": 3.81, "highest_plasma_frequency_eV": 4.57, "resistivity_times_mean_free_path_along_best_axis_1e-16_ohm_m2": 19.1, "resistivity_times_mean_free_path_along_worst_axis_1e-16_ohm_m2": 25.0}, "ground_state": {"method": "r²SCAN", "program": "dft", "energy_above_hull_meV_per_atom": 63, "magnetic_order": "none"}, "notes_on_the_results": {"notes": ["The plasma frequency is 4.57 eV at 12° from [101], 4.36 along b and 3.81 at 12° from [10−1], with a root mean square of 4.26. On their own k-mesh, these sums have 0.27 states per eV and atom at the Fermi level.", "The resistivity times λ is 19.1 × 10⁻¹⁶ Ω m² at 10° from [101], 21.2 along b and 25.0 at 13° from [10−1], with a harmonic mean of 21.5."]}, "run_times": {"this_property": ["r²SCAN single point with band energies, 7 runs (7 atoms, 300 k-points): from 7 s (bands at 164 k-points) to 31 s (bands at 3,033 k-points) on 16 vCPUs (AMD EPYC), summing to 91 s.", "BoltzTraP2, band interpolation and Boltzmann transport, 4 runs (7 atoms, 4 bands): from 7 s (164 irreducible k-points) to 56 s (3,033 irreducible k-points) on 4 vCPUs (AMD EPYC), summing to 82 s.", "Together these used 30 vCPU-minutes."]}}